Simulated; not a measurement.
{"formula": "PbMnPuO5", "space_group": "C2/c", "property": "refractive index and optical absorption", "method": {"name": "r²SCAN+U by independent particles, moved to HSE06's gap, without excitons, local fields, phonons or spin–orbit coupling", "program": "dft", "known_error": "We have no test on magnets, and in our tests on 54 other crystals with direct gaps over 1.2 eV, it missed the refractive index measured below the gap by 3% on average."}, "notes": ["Spin–orbit coupling, which is left out, splits a partly filled f shell, and may change the gap and this spectrum markedly.", "The onsets share the error of HSE06's gap. We have no test on such magnets, and in our tests on four magnetic dioxides of actinides HSE06 missed the measured gap by 0.3 eV on average.", "The remaining notes are on the crystal's structure and ground state.", "A partly filled 5f shell has several states in r²SCAN, and a calculation can end in one that is up to 0.1 eV per atom above the lowest, with another gap and another ranking of the magnetic orders.", "r²SCAN puts the filled 5f levels of plutonium too high and the empty ones too low, so the real gap may be much wider than r²SCAN's, as it was by 1.5 to 2 eV in our tests of three dioxides.", "With spin–orbit coupling a gap in r²SCAN+U is usually too narrow, so it needn't be nearer the real one than the gap without.", "r²SCAN+U can choose the wrong magnetic order, or give one to a crystal that really has none."], "caution": "The crystal's structure or ground state is in some doubt; see the notes after the results.", "structure": {"cell": {"a": 7.265, "b": 9.734, "c": 8.082, "beta": 116.41}, "sites": [["Pb", "4e", 0, 0.0607, 0.25], ["Mn", "4e", 0, 0.4427, 0.25], ["Pu", "4c", 0.25, 0.25, 0], ["O", "4e", 0, 0.8225, 0.25], ["O", "8f", 0.0529, 0.3073, 0.0909], ["O", "8f", 0.2445, 0.0474, 0.0997]], "relaxed_in": "r²SCAN+U (U = 1.7 eV on Mn)", "starting_structure": "a calculated one from the Alexandria database"}, "values": {"refractive_index_at_long_wavelengths": 2.52, "electronic_permittivity": 6.35, "refractive_index_at_589_nm": 3.08, "refractive_index_at_589_nm_by_polarisation": {"at 57° from a": 2.6, "at 31° from c": 3.22, "along b": 3.42}, "birefringence_at_long_wavelengths": 0.288, "birefringence_at_589_nm": 0.823, "abbe_number": null, "onset_of_direct_absorption_at_1_per_μm_eV": 1.72, "onset_above_band_gap_eV": 0.1, "onset_of_direct_absorption_at_10_per_μm_eV": 2.01, "direct_absorption_at_589_nm_per_μm": 18, "efficiency_of_an_ideal_solar_cell_0.5_μm_thick_by_direct_absorption_percent": 26.7}, "ground_state": {"method": "r²SCAN+U", "program": "dft", "energy_above_hull_meV_per_atom": 208, "magnetic_order": "ferromagnetic"}, "notes_on_the_results": {"notes": ["Every transition is moved up by 0.96 eV, which makes the least direct gap 1.66 eV, as in HSE06. The band gap in HSE06 is 1.62 eV, and without phonons nothing is absorbed between the two.", "The transition across r²SCAN+U's least direct gap, at Γ, is forbidden or nearly so: its Kane energy 2|p|²/m is under 0.01 eV. The first transition at that point whose mean Kane energy is 1 eV or more lies 2.40 eV higher.", "Some polarisation reaches 1 per μm at 1.68 eV, and at 1.83 eV all of them do, a spread of 0.14 eV. The first polarisation lies along a and the last along c, 60° apart.", "Up to 9 eV, the mean ε₂, smoothed by 0.1 eV, has peaks of 5.4 at 2.3 eV, 3.8 at 3.2 eV, 4.2 at 4.1 eV and 5.3 at 7.9 eV.", "Light of 589 nm lies above the direct gap, so the index there is the real part of a complex one, which we haven't tested and which can change fast with the wavelength. The mean index doesn't rise from 656 nm to 486, where it is 3.21 and 2.51, so it has no Abbe number.", "Sunlight (AM1.5G) offers 24.9 mA/cm² above the band gap of 1.62 eV, of which a film 500 nm thick on a mirror, with no reflection at its front, absorbs 22.0. With only the radiative loss of a perfect absorber with that gap, a film's efficiency would be 26.7%. That is as uncertain as the absorption near the edge.", "The shift exceeds the gap that it corrects, so the strength of the absorption near the edge is uncertain. Where that absorption is strong, the index is uncertain too, even at long wavelengths. In a magnet one shift for all transitions is crude, and those within an ion's own shell, which colour many such crystals, are missing. With Pb and Pu, spin–orbit coupling could lower the edge by anything from almost nothing to about 1.2 eV, and no value from this spectrum is corrected for that. If p, d or f levels of Pb and Pu form a band edge, spin–orbit coupling mixes them, which can brighten a weak or forbidden transition, though not one that parity forbids, and can shrink the spread between polarisations. r²SCAN+U misplaces the f levels of Pu, so the transitions from or to them are unreliable.", "The remaining notes are on the crystal's structure and ground state.", "The search of magnetic orders also led to another form, with space group Cc and 16.08 Å³ per atom, which is 5 meV per atom lower, and which the energy above the hull doesn't count.", "The ground state's moments on plutonium are the spins alone, without the orbital moments that spin–orbit coupling brings. The real moments on plutonium, and their order, may be quite different, or they may vanish."]}, "run_times": {"this_property": ["HSE06 single point with band energies, 2 runs (16 atoms, 30 k-points, bands at 5 k-points, spin-polarised): 6.7 to 9.8 min each on 16 vCPUs (Intel Xeon).", "PBEsol+U single point, 2 runs (16 atoms, 12 k-points, spin-polarised): 23 to 31 s each on 4 vCPUs (Intel Xeon).", "PBEsol+U search for the lowest filling of the orbitals (16 atoms, 12 k-points, spin-polarised, light settings): 87 s on 4 vCPUs (Intel Xeon).", "r²SCAN+U single point with independent-particle optics, 2 runs (16 atoms, 192 k-points, spin-polarised): 98 s (1 k-point for the optics, 56 empty bands) and 17 min (87 empty bands, k·p interpolation between the k-points) on 16 vCPUs (Intel Xeon).", "Together these used 9.6 vCPU-hours."]}}